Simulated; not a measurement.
{"formula": "LaAlO3", "space_group": "R-3c", "property": "point defect", "of": {"defect": "Cr on Al's site"}, "method": {"name": "r²SCAN supercell at one k-point, searched from several starting structures in PBEsol, corrected for its size, and set against HSE06's band edges", "program": "VASP 6.6.1, with our DFT code for the band edges and the permittivity, and pydefect 0.10.1 for the correction", "known_error": "Twenty-nine levels of Ti to Cu, nearly all in tetrahedral semiconductors, were 0.2 eV from measured ones on average, but both in gaps of over 3.5 eV were 0.8 too high; formation energies were 0.5 eV off for Schottky and Frenkel pairs, nearly all in halides, and a like calculation of neutral oxygen vacancies was 0.8 eV off."}, "notes": ["Charges from +3 to −1 were calculated, in a supercell of 80 atoms whose images lie 10.7 Å apart. There, at one mean-value k-point, away from Γ, VASP relaxed 25 defect structures with PBEsol, and then, with r²SCAN, the best at each charge that the defect held. A relaxation stops, often at its first step in the second functional, once it is predicted to gain under 4 meV more in the first or 8 meV in the second, and that gain is counted. One that runs out of steps may have up to 50 meV left. The size correction (after Kumagai and Oba) uses a static permittivity of 26 to 29 by axis.", "The remaining notes are on the crystal's structure and ground state.", "The gap in r²SCAN is typically 20 to 30% too narrow, by our tests."], "caution": "Some of these results are doubtful; see the notes after them.", "values": {"host_band_gap_eV": 5.31, "stable_charges": [3, 2, 1, 0], "transition_levels": [{"charges": "+3/+2", "above_valence_band_eV": 0.6, "below_conduction_band_eV": 4.71}, {"charges": "+2/+1", "above_valence_band_eV": 1.11, "below_conduction_band_eV": 4.2}, {"charges": "+1/0", "above_valence_band_eV": 1.82, "below_conduction_band_eV": 3.49}], "formation_energy_with_fermi_level_at_valence_band_top_eV": {"+3": -3.39, "+2": -2.78, "+1": -1.67, "0": 0.15, "-1": 5.67}, "formation_energy_with_fermi_level_in_mid_gap_eV": 0.15, "growth_for_these_energies": {"favours_the_defect": "most", "chemical_potentials_from_elements_at_0_K_eV": {"Cr": 0.0, "Al": -2.16}, "in_equilibrium_with": ["solid LaCrO₃ from the Materials Project"]}, "unpaired_electrons": {"+3": 0, "+2": 1, "+1": 2, "0": 3}, "capture_of_a_carrier": {"charge_before": 1, "captures": "electron", "zero_phonon_line_eV": 3.49, "relaxation_energy_eV": 0.84, "mean_phonon_energy_meV": 84, "huang_rhys_factor": 10.0, "classical_barrier_to_nonradiative_capture_eV": 2.1, "emission_peak_if_radiative_eV": 2.65, "emission_width_at_300_K_eV": 0.65}}, "structure": {"cell": {"a": 5.368, "c": 13.11}, "sites": [["La", "6a", 0, 0, 0.25], ["Al", "6b", 0, 0, 0], ["O", "18e", 0.4704, 0, 0.25]], "relaxed_in": "r²SCAN", "starting_structure": "a measured one from the Crystallography Open Database"}, "ground_state": {"method": "r²SCAN", "program": "our DFT code", "energy_above_hull_meV_per_atom": 0, "magnetic_order": "none"}, "notes_on_the_results": {"notes": ["Aligned by the mean electrostatic potential, HSE06's valence-band top lies 0.78 eV below r²SCAN's, and its conduction-band bottom 0.15 eV above r²SCAN's, whose gap is 4.38 eV with the supercell's settings. Unless it is said below, a deep level stays put while those edges move, so its depth changes by that edge's shift.", "With r²SCAN, VASP also ran the states that are stable or nearly so in a larger supercell, of 200 atoms whose images lie 14.2 Å apart, but at a charge of −1, a carrier that was held in the first cell didn't stay localised there. So they all keep the first cell's energies, of which that state's is less sure than usual.", "No negative state was found to be stable in the gap (though the crossing (0/−1) lies only 0.21 eV inside the conduction band).", "At a charge of +3, it has 6 O at 1.83 Å, where Al had 6 O at 1.90 Å. At a charge of +2, with one unpaired electron and 86% of the atoms' spin on one Cr, it has 6 O at 1.85 to 1.88 Å, where Al had 6 O at 1.90 Å. At a charge of +1, with two unpaired electrons and 94% of the atoms' spin on one Cr, it has 6 O at 1.89 to 1.92 Å, where Al had 6 O at 1.90 Å. At a charge of 0, with three unpaired electrons and 94% of the atoms' spin on one Cr, it has 6 O at 1.96 Å, where Al had 6 O at 1.90 Å.", "At a charge of +1 the defect can capture an electron from the conduction-band bottom, which frees 3.49 eV. The atoms then move, by 1.4 amu^½ Å in mass-weighted distance, and give 0.84 eV to phonons, so the emission peaks at 2.65 eV. Of that relaxation, 0.40 eV is the correction for the cell's size, mostly for the ions' polarisation beyond it. The motion and its forces are only those within the cell. By the forces that set off that motion, the phonons' mean energy is 84 meV, and so the Huang–Rhys factor is 10.0. That makes the band 0.63 eV wide at half its height in the cold, and 0.65 eV at 300 K. The two states' parabolas cross 2.1 eV up, which is the classical barrier to capture without light. Any error in HSE06's gap passes into these energies. Stiff modes rule the phonons' mean energy, so the Huang–Rhys factor is a lower bound. This isn't the light of a transition within Cr's own d or f shells, which wasn't calculated. In our tests in GaN, this method's emission peaks were 0.15 to 0.9 eV too low.", "At a charge of +1 at least one starting structure didn't settle, or rearranged the whole cell, and is left out. Where Cr has a partly filled d or f shell, its levels are less sure, since r²SCAN misplaces such a shell. Much of the conduction-band bottom lies on La, whose 4f levels r²SCAN misplaces, so the defect's levels are less sure than usual.", "O₂ is taken as no richer than at 1000 K and 1 bar, and all else is at 0 K. With the Fermi level less than 1.67 eV above the valence-band top its energy is below zero, so it would form until it had pushed the Fermi level back.", "The level (+3/+2) lies inside r²SCAN's own valence band, and would leave the gap if it moved with that edge to HSE06's. Only the nearest neighbours are listed, so longer bonds may be left out. HSE06 often makes so wide a gap too narrow, by a few tenths of an eV or, in the widest, by over 2 eV, so levels may lie further from one edge or both than is given, and one just inside the true gap may be missed. The edges' error also passes into the formation energies of charged states, and of those with a shallow or localised carrier."]}, "run_times": {"this_property": ["Our DFT code, r²SCAN single point (10 atoms, 108 k-points): 4 s on 4 vCPUs (AMD EPYC).", "Our DFT code, HSE06 single point with band energies (10 atoms, 4×4×4 k-mesh, bands at 1 k-point): 13 s on 16 vCPUs (AMD EPYC).", "Our DFT code, r²SCAN single point with band energies (10 atoms, 6×6×6 k-mesh, bands at 4 k-points): 5 s on 4 vCPUs (AMD EPYC).", "Our DFT code, r²SCAN DFPT Γ-point phonons, permittivity and Born charges with their ground state (10 atoms, 108 k-points, further k-points of its own for the field's response): 20 s on 16 vCPUs (Intel Xeon).", "pydefect, finite-size charge corrections, 29 runs: 2 to 4 s each on 4 vCPUs, summing to 83 s.", "Its runs, timed or not, include those on the perfect crystal, and any on an element, but not those behind its hull of competing phases."]}}